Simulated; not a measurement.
{"formula": "KHgAuS2", "space_group": "P2/c", "property": "band gap", "method": {"name": "HSE06, without phonons or spin–orbit coupling, but for the values that name the coupling", "program": "dft", "known_error": "In our tests on 150 semiconductors to which it gave 1 to 4 eV, HSE06 missed the measured gap by 0.3 eV on average, and was up to about 1 eV too narrow in ionic ones."}, "notes": ["HSE06's band edges were sought on its k-mesh, at points where the ground state's bands lie at or near their edges, and where its own levels pointed to a narrower gap. So a place that symmetry doesn't fix is usually taken from those bands, and is only rough.", "The change that spin–orbit coupling makes to the gap is from HSE06 made self-consistent with it.", "Coordinates of k are in the reciprocal axes of the conventional cell."], "values": {"band_gap_eV": 2.43, "gap_type": "indirect", "valence_top_at": "zone-boundary point k = (0.5, 0.5, 0)", "conduction_bottom_at": "near k = (0, 0.14, 0)", "least_direct_gap_eV": 2.92, "least_direct_gap_at": "near k = (0.44, 0.5, −0.28)", "band_gap_with_spin_orbit_eV": 2.39, "least_direct_gap_with_spin_orbit_eV": 2.88}, "structure": {"cell": {"a": 6.721, "b": 5.405, "c": 7.324, "beta": 105.38}, "sites": [["K", "2e", 0, 0.3012, 0.25], ["Hg", "2f", 0.5, 0.9883, 0.25], ["Au", "2b", 0.5, 0.5, 0], ["S", "4g", 0.2535, 0.192, 0.9486]], "relaxed_in": "r²SCAN+rVV10", "starting_structure": "a calculated one from the Alexandria database"}, "ground_state": {"method": "r²SCAN+rVV10", "program": "dft", "energy_above_hull_meV_per_atom": 33, "band_gap_eV": 1.8, "band_gap_with_spin_orbit_eV": 1.76, "magnetic_order": "none"}, "run_times": {"this_property": ["HSE06 single point with band energies, 2 runs (10 atoms): 15 s (18 k-points, bands at 3 k-points) and 25 s (50 k-points, bands at 8 k-points) on 16 vCPUs (Intel Xeon).", "HSE06+SOC single point with band energies (10 atoms, 18 k-points, bands at 3 k-points): 1.7 min on 16 vCPUs (Intel Xeon).", "Together these used 38 vCPU-minutes."]}}